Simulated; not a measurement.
{"title": "an adsorbed AlBr₂ taking Br from the terrace, and leaving as AlBr₃, on Al(111) with 1 Br on the cell's terrace", "sort": "a metal adatom's uptake of a ligand, and its desorption", "process": "chemical etching, by neutral molecules or atoms in a vacuum, with no ions, light or solvent", "equation": "*AlBr₂ + *Br → AlBr₃(g)", "notation": "A star marks an atom or group that is bound to the metal, and (g) one molecule in the gas. The adatom is written with every ligand that touches it, whether or not that also touches the terrace.", "surface": "Al(111), with one Al adatom as *AlBr₂, and 1 further Br on the terrace in each cell (0.9 per nm²). A learned potential relaxed 240 arrangements, and DFT 3 of the lowest that have just those ligands on the adatom, a further Br near it and a whole terrace. The lowest that kept those ligands and the terrace in DFT began the search for paths. But the energies count from a form that r²SCAN+rVV10 puts about 0.09 eV lower. It came from a later check, which compared the minima that DFT had already met with any new ones that a learned potential proposed and DFT relaxed, with the further Br at any distance. Another may be lower still.", "series": [{"series": "A metal's adatom takes a ligand from the terrace and desorbs (the element that it takes: Br; the atoms of that element that it already has: 2; its other ligands, which are O atoms: 0; the atoms of that element on the cell's terrace: 1)", "what_changes": "the metal and its face", "here": "Al on Al(111)"}, {"series": "A metal's adatom takes a ligand from the terrace and desorbs (the metal and its face: Al on Al(111); the atoms of that element that it already has: 2; its other ligands, which are O atoms: 0; the atoms of that element on the cell's terrace: 1)", "what_changes": "the element that it takes", "here": "Br"}, {"series": "A metal's adatom takes a ligand from the terrace and desorbs (the metal and its face: Al on Al(111); the element that it takes: Br; its other ligands, which are O atoms: 0; the atoms of that element on the cell's terrace: 1)", "what_changes": "the atoms of that element that it already has", "here": 2}, {"series": "A metal's adatom takes a ligand from the terrace and desorbs (the metal and its face: Al on Al(111); the element that it takes: Br; the atoms of that element that it already has: 2; its other ligands, which are O atoms: 0)", "what_changes": "the atoms of that element on the cell's terrace", "here": 1}], "method": {"slab": "The slab was cut from the bulk crystal, with 4 atomic layers. The lowest 2 are held at the bulk's places. For this record DFT relaxed all but the 32 held atoms of the slab's 68 (Al₆₅Br₃), in a periodic cell of 11.28 by 11.28 Å at 120° (1.10 nm²) that is 22.5 Å high.", "dft": "Plane-wave PAW DFT, with a cutoff of 510 eV (around which the plane waves fade out), a 3×3 mesh of k-points centred on Γ, Gaussian smearing of 0.2 eV and a dipole correction. Each gas is one molecule in a box, at the same cutoff. Structures were converged on r²SCAN+rVV10's own forces, to 0.03 eV/Å unless a doubt says otherwise, by our optimiser, in which a learned potential only chooses the next point. Each energy is then a single point with a search for lower electronic states, magnetic ones included. The values in rev-vdW-DF2 and RPBE are such single points on r²SCAN+rVV10's structures, and not those methods' own minima or saddles. RPBE has no dispersion term, so can put a state that dispersion binds, as it does a large adsorbed molecule, far too high.", "search": "Paths were searched with the potential PET-MAD (PET-MAD-S 1.6, learned from r²SCAN without spin), with D3(BJ) added. From 2 choices of reacting atoms it relaxed 95 poses with the bonds half made, tried to climb from 2 of them to saddles, and drove the bonds from 10 other starts, and found 5 paths, repeats included. The choices were of these sorts: with Br pulled along the terrace; with Br pulled off the terrace. 3 of the lowest paths were then tried in DFT. The record gives the lowest, preferring those without side reactions. Each saddle has a negative curvature in DFT, and was followed down on both sides. A lower path, or another reaction altogether, may exist. Beside those counts, a second search from 22 new starts, with another learned potential, offered DFT two further paths. The path leaves out a move of over 1 Å on the terrace. So a learned potential tried 73 hops, turns and uptakes, in search of a whole route, with any minima that the terrace's symmetry or an exchange of like atoms relates taken as one. DFT sized 1 route, by a few steps of relaxation at new minima, and across the proposed modes of new saddles.", "zero_point_terms": "They are harmonic, from the vibrations of 8 atoms at and around the reacting bonds, with all the others held.", "warnings": "The optimiser's points go through the program's interface for dynamics, which can warn of a trajectory's energy whenever the search jumps to an unrelated structure. A real change of electronic state at a given structure shows against its single point, and is then listed as a doubt."}, "known_errors": ["This sort of step hasn't been checked against measurements. In a related check of 14 measured bonds of H, O, Cl and I atoms to metals, r²SCAN+rVV10 overbound by a mean 12% (28% in the four with a halogen), where RPBE erred by 5%.", "In 25 such steps whose site and path were searched again, from other seeds and harder, the barrier moved by a mean 0.09 eV (16%). It fell by 0.1 to 0.2 eV in four, and rose by 0.1 to 0.5 eV in six. ", "Energies are electronic ones, extrapolated to no smearing, with no zero-point, thermal or entropy terms and no spin–orbit coupling. They hold for this slab and coverage, and the slab's size wasn't varied for this case.", "The adatom stands for one that a step edge, an ion or earlier etching has supplied, and the cost of making it isn't included. Real metals often etch through a thicker reacted layer, or as dimers and trimers, which weren't calculated."], "reacting_bonds": {"mechanism_searched": "The adatom binds one more Br, which may also stay bound to the terrace. The path ends at the adsorbed AlBr₃, if that has a minimum, and the desorption is then given only as an energy.", "bonds_to_form": ["Al65–Br68"], "bonds_free_to_break_or_stay": ["Al63–Br68", "Al62–Br68"]}, "outcome": "One saddle was found on the path. The step's largest rise is from the path's end to the products apart. The barrier counts from before a move of 1.3 Å to the path's start, whose own saddle wasn't located. At the path's end the new ligand is on 1 terrace atom.", "values": [{"quantity": "barrier", "definition": "The energy of the saddle less that of the surface before the step.", "eV": {"r²SCAN+rVV10": 0.08, "rev-vdW-DF2": 0.05, "RPBE": 0.07}, "agreement": "The slab's 2 methods with dispersion span 0.03 eV.", "zero_point_term_to_add_eV": {"r²SCAN+rVV10": -0.01}}, {"quantity": "reverse barrier", "definition": "The energy of the saddle less that of the path's end.", "eV": {"r²SCAN+rVV10": 0.33, "rev-vdW-DF2": 0.28, "RPBE": 0.26}, "agreement": "The slab's 2 methods with dispersion span 0.05 eV, or 15% of r²SCAN+rVV10's value.", "zero_point_term_to_add_eV": {"r²SCAN+rVV10": -0.01}}, {"quantity": "largest rise", "definition": "Each method's own largest rise from one state to a later one, between the reactants and the products, among the states that it calculated. In r²SCAN+rVV10 it's from the path's end to the products apart.", "eV": {"r²SCAN+rVV10": 1.36, "rev-vdW-DF2": 1.44, "RPBE": 0.51}, "agreement": "The slab's 2 methods with dispersion span 0.08 eV, or 6% of r²SCAN+rVV10's value.", "zero_point_term_to_add_eV": {"r²SCAN+rVV10": 0.0}}, {"quantity": "reaction energy", "definition": "The energy of the products apart less that of the surface before the step. It's negative where the step releases energy. The surface after was relaxed from this path's end, and may not be in its lowest form.", "eV": {"r²SCAN+rVV10": 1.11, "rev-vdW-DF2": 1.21, "RPBE": 0.32}, "agreement": "The slab's 2 methods with dispersion agree on the sign, and span 0.10 eV, or 9% of r²SCAN+rVV10's value. RPBE, without dispersion, has the same sign as r²SCAN+rVV10.", "zero_point_term_to_add_eV": {"r²SCAN+rVV10": 0.0}}, {"quantity": "reaction energy before anything leaves", "definition": "The energy of the path's end less that of the surface before the step. The path's end may not be the adsorbed product's lowest form.", "eV": {"r²SCAN+rVV10": -0.25, "rev-vdW-DF2": -0.23, "RPBE": -0.19}, "agreement": "The slab's 2 methods with dispersion agree on the sign, and span 0.02 eV, or 8% of r²SCAN+rVV10's value. RPBE, without dispersion, has the same sign as r²SCAN+rVV10.", "zero_point_term_to_add_eV": {"r²SCAN+rVV10": 0.0}}, {"quantity": "desorption energy of what leaves", "definition": "The energy of the products apart less that of the path's end. It includes the surface's relaxation afterwards, and no barrier to it was searched for. The path's end may not be the adsorbed product's lowest form.", "eV": {"r²SCAN+rVV10": 1.36, "rev-vdW-DF2": 1.44, "RPBE": 0.51}, "agreement": "The slab's 2 methods with dispersion agree on the sign, and span 0.08 eV, or 6% of r²SCAN+rVV10's value. RPBE, without dispersion, has the same sign as r²SCAN+rVV10.", "zero_point_term_to_add_eV": {"r²SCAN+rVV10": 0.0}}], "rate_constants": {"about": "log₁₀ of rates in s⁻¹ over one saddle at one site, by harmonic transition-state theory. Each takes its method's energies, and r²SCAN+rVV10's quantum vibrations of the atoms that the zero-point terms cover, with those under 50 cm⁻¹ raised to that. The spread is that of the methods with dispersion. It isn't the whole error, since tunnelling, other paths, anharmonic motion and the other atoms' entropy are left out. None is given where a barrier is too low for the theory, or from a molecule that the method binds by under 3kT. They haven't been checked against measurements, and aren't rates of growth or etching.", "tables": [{"of": "From the surface before the step over the saddle. The products lie above this saddle, so the whole step can be far slower.", "rates": [{"celsius": 25, "log10_per_second": {"r²SCAN+rVV10": 11.2, "rev-vdW-DF2": 11.8, "RPBE": 11.3}, "spread_in_decades": 0.6}, {"celsius": 250, "log10_per_second": {"r²SCAN+rVV10": 11.8, "rev-vdW-DF2": 12.1, "RPBE": 11.9}, "spread_in_decades": 0.3}, {"celsius": 600, "log10_per_second": {"r²SCAN+rVV10": 12.1, "rev-vdW-DF2": 12.3, "RPBE": 12.1}, "spread_in_decades": 0.2}]}, {"of": "Backwards from the path's end over the saddle.", "rates": [{"celsius": 25, "log10_per_second": {"r²SCAN+rVV10": 7.4, "rev-vdW-DF2": 8.3, "RPBE": 8.6}, "spread_in_decades": 0.9}, {"celsius": 250, "log10_per_second": {"r²SCAN+rVV10": 9.8, "rev-vdW-DF2": 10.3, "RPBE": 10.5}, "spread_in_decades": 0.5}, {"celsius": 600, "log10_per_second": {"r²SCAN+rVV10": 11.1, "rev-vdW-DF2": 11.4, "RPBE": 11.5}, "spread_in_decades": 0.3}]}]}, "notes": ["A separate search found no form of the adsorbed product that lies more than 0.05 eV below the path's end in r²SCAN+rVV10."], "states": {"about": "All of these are r²SCAN+rVV10's, unless a key names another method. An atom's number is its place in the cell, and a bonded neighbour is any atom within about 1.3 times the sum of the covalent radii, which at a saddle can be a mere contact. Energies count from the surface before the step, with any arriving gas far away. An imaginary wavenumber is from DFT's curvature along a direction that the optimiser's model gave, so its size is a lower limit. Bader's charges are left out where their basins were doubtful, and on a slab with covalent bonds between like atoms, where their signs can mislead. Löwdin's are on another scale, and are too positive by the electrons that their orbitals miss, as their mean shows. Where a molecule has no bound empty level, its LUMO is a state of its box. The dipole is the whole cell's, and is positive where its positive end is on top.", "in_order": [{"state": "the surface before the step", "is": "a minimum", "energy_eV": 0.0, "lengths_Å": {"Al65–Br68": 4.14, "Al63–Br68": 2.37, "Al62–Br68": 3.98}, "bonded_neighbours_Å": {"Al62": "9 Al at 2.80 to 2.84", "Al63": "Br68 2.37, 9 Al at 2.79 to 3.06", "Al65": "Br67 2.27, Br66 2.40, Al52 2.62, Al53 2.63, Al49 3.15", "Br68": "Al63 2.37"}, "loewdin_charges_e": {"Al62": 0.07, "Al63": 0.19, "Al65": 0.47, "Br68": -0.25, "mean of all atoms": 0.05}, "work_function_eV": 4.98, "dipole_e_Å": -0.55}, {"state": "the path's start", "is": "a minimum", "energy_eV": 0.01, "lengths_Å": {"Al65–Br68": 4.17, "Al63–Br68": 2.37, "Al62–Br68": 3.9}, "other_bonds_since_the_reactants": "Al56–Br67 formed, and Al49–Br66 parted"}, {"state": "the saddle", "is": "a saddle", "energy_eV": 0.08, "lengths_Å": {"Al65–Br68": 3.25, "Al63–Br68": 2.44, "Al62–Br68": 4.07}, "angles_deg": {"Al63–Br68–Al65": 94, "Al62–Br68–Al65": 112}, "imaginary_wavenumber_per_cm": 98, "bonded_neighbours_Å": {"Al62": "9 Al at 2.80 to 2.84", "Al63": "Br68 2.44, 9 Al at 2.81 to 3.07", "Al65": "Br66 2.27, Br67 2.37, Al52 2.54, Al53 2.90", "Br68": "Al63 2.44"}, "loewdin_charges_e": {"Al62": 0.06, "Al63": 0.18, "Al65": 0.51, "Br68": -0.23, "mean of all atoms": 0.05}, "work_function_eV": 4.9, "dipole_e_Å": -0.49, "other_bonds_since_the_reactants": "Al56–Br67 formed, and Al49–Br66 parted"}, {"state": "the path's end", "is": "a minimum", "energy_eV": -0.25, "lengths_Å": {"Al65–Br68": 2.39, "Al63–Br68": 2.82, "Al62–Br68": 4.09}, "bonded_neighbours_Å": {"Al62": "9 Al at 2.80 to 2.83", "Al63": "9 Al at 2.81 to 2.95, Br68 2.82", "Al65": "Br66 2.29, Br67 2.38, Br68 2.39, Al52 2.55", "Br68": "Al65 2.39, Al63 2.82"}, "loewdin_charges_e": {"Al62": 0.07, "Al63": 0.14, "Al65": 0.57, "Br68": -0.16, "mean of all atoms": 0.05}, "work_function_eV": 4.81, "dipole_e_Å": -0.44, "other_bonds_since_the_reactants": "Al56–Br67 formed, and Al49–Al65, Al49–Br66 and Al53–Al65 parted"}, {"state": "the surface after the step", "is": "a minimum", "bonded_neighbours_Å": {"Al62": "9 Al at 2.82 to 2.83", "Al63": "9 Al at 2.82 to 2.83"}, "loewdin_charges_e": {"Al62": 0.05, "Al63": 0.05, "mean of all atoms": 0.05}, "work_function_eV": 4.14, "dipole_e_Å": 0.0}, {"state": "the leaving gas", "is": "a molecule of AlBr₃", "lengths_Å": {"Al65–Br68": 2.22}, "bonded_neighbours_Å": {"Al65": "Br67 2.22, Br66 2.22, Br68 2.22", "Br68": "Al65 2.22"}, "bader_charges_e": {"Al65": 2.34, "Br68": -0.78}, "loewdin_charges_e": {"Al65": 0.85, "Br68": -0.21, "mean of all atoms": 0.06}, "homo_lumo_gap_eV": {"r²SCAN+rVV10": 5.58}}]}, "structures": {"about": "Positions in Å of the reacting groups and the atoms that hold them, with the vacuum along +z. The minima and saddles are r²SCAN+rVV10's. The slab is periodic in its plane, so two bonded atoms may be printed a cell apart.", "the path's start": "Al52 1.36 4.00 12.83; Al53 2.87 6.60 12.91; Al56 4.23 4.07 13.05; Al62 1.43 -0.83 12.85; Al63 -0.02 1.60 13.20; Al65 2.10 5.23 15.02; Br66 0.79 5.98 16.72; Br67 4.06 4.10 15.80; Br68 0.09 1.62 15.56", "the saddle": "Al52 1.38 4.04 12.76; Al53 2.83 6.53 12.95; Al56 4.24 4.06 13.04; Al62 1.42 -0.82 12.87; Al63 0.00 1.61 13.20; Al65 1.94 4.82 15.11; Br66 0.80 5.92 16.73; Br67 4.04 3.97 15.84; Br68 0.35 2.02 15.57", "the path's end": "Al52 1.40 4.09 12.79; Al53 2.83 6.54 12.88; Al56 4.24 4.07 13.03; Al62 1.42 -0.83 12.87; Al63 0.01 1.62 13.05; Al65 1.50 3.91 15.34; Br66 0.46 5.59 16.51; Br67 3.81 3.81 15.87; Br68 0.44 1.82 15.83"}, "run_times": ["search for an adatom's site with the learned potential PET-MAD and D3(BJ), 2 runs (68 atoms): 560 to 587 s each on 16 vCPUs (AMD EPYC).", "r²SCAN+rVV10 relaxation, with the learned potential PET-MAD choosing the steps, 10 runs (64 to 68 atoms): 28 to 105 s each on 16 vCPUs (AMD EPYC, AMD EPYC 9755, Intel Xeon).", "r²SCAN+rVV10 single point, with a search for lower electronic states, 12 runs (64 to 68 atoms): 93 to 214 s each on 16 vCPUs (AMD EPYC, AMD EPYC 9755, Intel Xeon).", "r²SCAN+rVV10 relaxations of a molecule in the DFT code, from several shapes and spins (4 atoms): 54 s on 8 vCPUs (AMD EPYC).", "search for the step's paths with the learned potential PET-MAD and D3(BJ) (68 atoms): 372 s on 16 vCPUs (AMD EPYC).", "starts for a second search with the learned potential PET-MAD and D3(BJ) (68 atoms): 417 s on 8 vCPUs (AMD EPYC).", "searches for saddles and their ends with a learned potential, and not DFT, 6 runs (68 atoms): 4 to 71 s each on one shared H100.", "single points on a second search's paths with the learned potential PET-MAD and D3(BJ) (68 atoms): 58 s on 4 vCPUs (AMD EPYC).", "r²SCAN+rVV10 search for saddles and their ends in the DFT code, with the learned potential PET-MAD choosing the steps (68 atoms): 768 s on 16 vCPUs (AMD EPYC).", "r²SCAN+rVV10 relaxation of a molecule in the DFT code, with the learned potential PET-MAD choosing the steps, 2 runs (4 atoms): 15 to 17 s each on 8 vCPUs (AMD EPYC).", "r²SCAN+rVV10 single point of a molecule in the DFT code, with a search for lower electronic states, 2 runs (4 atoms): 17 to 28 s each on 8 vCPUs (AMD EPYC, Intel Xeon).", "rev-vdW-DF2 single point of a molecule in the DFT code, with a search for lower electronic states (4 atoms): 24 s on 8 vCPUs (AMD EPYC).", "RPBE single point of a molecule in the DFT code, with a search for lower electronic states (4 atoms): 7 s on 8 vCPUs (AMD EPYC).", "rev-vdW-DF2 single point, with a search for lower electronic states, 2 runs (68 atoms): 128 to 141 s each on 16 vCPUs (AMD EPYC 9755, Intel Xeon).", "RPBE single point, with a search for lower electronic states, 2 runs (68 atoms): 69 to 93 s each on 16 vCPUs (AMD EPYC, AMD EPYC 9755).", "rev-vdW-DF2 single points on 3 structures in the DFT code, with a search for lower electronic states (68 atoms): 357 s on 16 vCPUs (AMD EPYC 9755).", "RPBE single points on 3 structures in the DFT code, with a search for lower electronic states (68 atoms): 251 s on 16 vCPUs (AMD EPYC 9755).", "r²SCAN+rVV10 force constants by finite differences in the DFT code, 4 runs (64 to 68 atoms): 212 to 830 s each on 16 vCPUs (AMD EPYC, AMD EPYC 9755, Intel Xeon).", "r²SCAN+rVV10 force constants by finite differences in the DFT code (4 atoms): 55 s on 8 vCPUs (AMD EPYC).", "relaxations with a learned potential, and not DFT (68 atoms): 1 s on one shared H100.", "r²SCAN+rVV10 rough relaxation of a proposed saddle across its mode in the DFT code, with the learned potential PET-MAD choosing the steps (68 atoms): 73 s on 16 vCPUs (AMD EPYC 9755)."]}